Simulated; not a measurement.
{"series": "Sn on Ta's site in different crystals", "what_changes": "the host, in order of its band gap", "about": "These values are gathered from the members' own records, and the series may have further members that aren't given here. A pair of members is compared in the methods that have both. The methods disagree on it if two put it in opposite orders, each by more than any stated margin, and it's otherwise too close to tell if one is within that margin. Signs are counted likewise. A percentage is null where the mean size is within the margin. Agreement between methods doesn't show that they're right.", "quantities": [{"quantity": "the donor level, at which it stops being positive, in eV below the conduction-band bottom", "methods_and_checks": ["Each member is one guest atom in a supercell at one k-point, corrected for the cell's size, and usually by a larger cell in r²SCAN, which in narrow gaps has four. With VASP its structures were searched for in PBEsol and relaxed in r²SCAN, with rVV10 where that is named. The hybrids HSE06 and DD-RSH-CAM, in our DFT code, start mainly from those and from each other's, and r²SCAN's levels are set against HSE06's band edges, so the three aren't independent. Spin–orbit coupling is left out. Where an element has several sites, members may be on different ones. A value that isn't settled is left out, and the members' own records have further doubts. On 104 measured levels r²SCAN was 14% of the gap off on average, which passed our mark. It missed on 3d metals on a site and in Ge. On 105 measured levels HSE06 was 13% of the gap off on average, which passed our mark. It missed on 3d metals on a site, on interstitials and in Ge. On 98 measured levels DD-RSH-CAM was 16% of the gap off on average, which passed our mark. It missed on 3d metals on a site, on interstitials, in Ge, on single acceptors, on interstitial hydrogen and on 3d metals. The tests of the method as it's run here weren't blind: the calculation, and our rules for which values count, were refined after results on those cases had been seen, though nothing was fitted to them. In earlier blind tests against measurement, all three passed our mark on hydrogen and missed it on single donors, and r²SCAN passed it on 3d metals and missed it on single acceptors. A level in the gap is never negative, so the tally of signs says nothing here."], "members": [{"member": "Ta3N5 (Cmcm)", "note": "It is (+3/−1) in each method.", "r²SCAN": 1.81, "HSE06": 1.63, "DD-RSH-CAM": 1.58}, {"member": "Ta2O5 (C2/c)", "note": "It rests on an O–O bond that is hardly bound to the guest, if at all, in r²SCAN. None is counted, though there may be one, in DD-RSH-CAM. In DD-RSH-CAM a state came from a start with a further trapped hole, which r²SCAN wasn't given.", "r²SCAN": 4.45, "HSE06": 4.15}, {"member": "LiTaO3 (R3c)", "note": "It is (+1/−1) in HSE06. It is (+3/0) in DD-RSH-CAM. It isn't settled in r²SCAN.", "HSE06": 4.32, "DD-RSH-CAM": 4.67}], "agreement": {"margin": 0.05, "all methods": {"on_each_member's_sign": {"agree": 3, "disagree": 0}, "on_each_pair's_order": {"agree": 2, "disagree": 0}}, "r²SCAN against HSE06": {"on_each_member's_sign": {"agree": 2, "disagree": 0}, "on_each_pair's_order": {"agree": 1, "disagree": 0}, "mean_difference": 0.24, "mean_absolute_difference_as_percent_of_the_mean_size": 8.3, "mean_absolute_difference_in_changes_between_members_as_percent_of_their_mean_size": 4.8}, "DD-RSH-CAM against HSE06": {"on_each_member's_sign": {"agree": 2, "disagree": 0}, "on_each_pair's_order": {"agree": 1, "disagree": 0}, "mean_difference": 0.15, "mean_absolute_difference_as_percent_of_the_mean_size": 6.7, "mean_absolute_difference_in_changes_between_members_as_percent_of_their_mean_size": 14.9}}}, {"quantity": "the acceptor level, at which it turns negative, in eV above the valence-band top", "methods_and_checks": ["Each member is one guest atom in a supercell at one k-point, corrected for the cell's size, and usually by a larger cell in r²SCAN, which in narrow gaps has four. With VASP its structures were searched for in PBEsol and relaxed in r²SCAN, with rVV10 where that is named. The hybrids HSE06 and DD-RSH-CAM, in our DFT code, start mainly from those and from each other's, and r²SCAN's levels are set against HSE06's band edges, so the three aren't independent. Spin–orbit coupling is left out. Where an element has several sites, members may be on different ones. A value that isn't settled is left out, and the members' own records have further doubts. On 104 measured levels r²SCAN was 14% of the gap off on average, which passed our mark. It missed on 3d metals on a site and in Ge. On 105 measured levels HSE06 was 13% of the gap off on average, which passed our mark. It missed on 3d metals on a site, on interstitials and in Ge. On 98 measured levels DD-RSH-CAM was 16% of the gap off on average, which passed our mark. It missed on 3d metals on a site, on interstitials, in Ge, on single acceptors, on interstitial hydrogen and on 3d metals. The tests of the method as it's run here weren't blind: the calculation, and our rules for which values count, were refined after results on those cases had been seen, though nothing was fitted to them. In earlier blind tests against measurement, all three passed our mark on hydrogen and missed it on single donors, and r²SCAN passed it on 3d metals and missed it on single acceptors. A level in the gap is never negative, so the tally of signs says nothing here."], "members": [{"member": "Ta3N5 (Cmcm)", "note": "It is (+3/−1) in each method.", "r²SCAN": 0.46, "HSE06": 0.65, "DD-RSH-CAM": 0.73}, {"member": "Ta2O5 (C2/c)", "note": "In DD-RSH-CAM a state came from a start with a further trapped hole, which r²SCAN wasn't given.", "r²SCAN": 0.93, "HSE06": 0.92, "DD-RSH-CAM": 1.81}, {"member": "LiTaO3 (R3c)", "note": "It is (+1/−1) in HSE06. It rests on a trapped carrier's orbital in r²SCAN.", "r²SCAN": 1.2, "HSE06": 1.11, "DD-RSH-CAM": 1.92}], "agreement": {"margin": 0.05, "all methods": {"on_each_member's_sign": {"agree": 3, "disagree": 0}, "on_each_pair's_order": {"agree": 3, "disagree": 0}}, "HSE06 against r²SCAN": {"on_each_member's_sign": {"agree": 3, "disagree": 0}, "on_each_pair's_order": {"agree": 3, "disagree": 0}, "mean_difference": 0.03, "mean_absolute_difference_as_percent_of_the_mean_size": 11.2, "mean_absolute_difference_in_changes_between_members_as_percent_of_their_mean_size": 37.8}, "DD-RSH-CAM against r²SCAN": {"on_each_member's_sign": {"agree": 3, "disagree": 0}, "on_each_pair's_order": {"agree": 3, "disagree": 0}, "mean_difference": 0.623, "mean_absolute_difference_as_percent_of_the_mean_size": 72.2, "mean_absolute_difference_in_changes_between_members_as_percent_of_their_mean_size": 82.4}}}, {"quantity": "formation energy from the elements at 0 K, with the Fermi level in mid-gap, in eV", "methods_and_checks": ["The guest comes from its element at 0 K, and any atom that it replaces returns to its own, so no compound limits their chemical potentials. The Fermi level is in the middle of HSE06's gap, and each method has its own lowest charge there. The elements have r²SCAN's structures and magnetic orders in each method, but for weak moments and moves worth under 0.05 eV, and any change that r²SCAN found in a larger supercell is added in each. Unless it's noted otherwise, the r²SCAN and rev-vdW-DF2 values are VASP's, shifted by our DFT code's difference from it on single points in r²SCAN. The HSE06 value comes from the same code and supercells as its levels, with no dispersion forces. The rev-vdW-DF2 value comes from single points in VASP on r²SCAN's structures and spins, at each charge within 0.5 eV of the lowest in r²SCAN. HSE06's and rev-vdW-DF2's formation energies haven't been checked against measurements."], "members": [{"member": "Ta3N5 (Cmcm)", "note": "HSE06's value rests on elemental Ta, and a hybrid is poorly suited to a metal with partly filled d bands.", "r²SCAN": 5.25, "HSE06": 5.4, "rev-vdW-DF2": 5.0}, {"member": "SrBi2Ta2O9 (Cmc2_1)", "note": "HSE06's value rests on elemental Ta, and a hybrid is poorly suited to a metal with partly filled d bands.", "r²SCAN": 5.67, "HSE06": 5.76, "rev-vdW-DF2": 5.52}, {"member": "Ta2O5 (C2/c)", "note": "HSE06's value rests on elemental Ta, and a hybrid is poorly suited to a metal with partly filled d bands. In DD-RSH-CAM a state came from a start with a further trapped hole, which r²SCAN wasn't given.", "r²SCAN": 5.41, "HSE06": 5.52, "rev-vdW-DF2": 5.25}, {"member": "LiTaO3 (R3c)", "note": "HSE06's value rests on elemental Ta, and a hybrid is poorly suited to a metal with partly filled d bands.", "r²SCAN": 5.43, "HSE06": 5.57, "rev-vdW-DF2": 5.29}], "agreement": {"margin": 0.1, "all methods": {"on_each_member's_sign": {"agree": 4, "disagree": 0}, "on_each_pair's_order": {"agree": 5, "disagree": 0, "too_close_to_tell": 1}}, "HSE06 against r²SCAN": {"on_each_member's_sign": {"agree": 4, "disagree": 0}, "on_each_pair's_order": {"agree": 5, "disagree": 0, "too_close_to_tell": 1}, "mean_difference": 0.123, "mean_absolute_difference_as_percent_of_the_mean_size": 2.3, "mean_absolute_difference_in_changes_between_members_as_percent_of_their_mean_size": 16.4}, "rev-vdW-DF2 against r²SCAN": {"on_each_member's_sign": {"agree": 4, "disagree": 0}, "on_each_pair's_order": {"agree": 5, "disagree": 0, "too_close_to_tell": 1}, "mean_difference": -0.175, "mean_absolute_difference_as_percent_of_the_mean_size": 3.2, "mean_absolute_difference_in_changes_between_members_as_percent_of_their_mean_size": 26.6}}}]}